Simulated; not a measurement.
{"material": "amorphous SiO₂/largely crystalline HfO₂ with an oxide layer of 75% Mo and 25% In", "family": "dipole layers between amorphous silica and largely crystalline hafnia", "design": {"dopant": "Mo", "codopant": "In", "share": 25}, "added_cations_1e14_per_cm2": {"In": 1.81, "Mo": 5.44}, "method": "Learned potentials made this structure. NEP89 quenched the two films, and PET-MAD relaxed them, and then, with every mass set to 25 u, melted the middle of the stack at 5000 K, held it at 3200 K for 4.5 ps, cooled it to 1400 K in 9 ps and then to 100 K, and relaxed it. r²SCAN at 500 eV (PAW, Γ point, dipole correction) then relaxed it for up to 12 steps, towards 0.12 eV/Å. Atoms tagged 0 stayed where the potentials put them, and those tagged 2 moved as one body. The undoped stacks' and crystalline oxides' values were calculated beforehand in the DFT code, with the same PAW files. A threshold shift is the vacuum step of a blank, which is the same stack with a layer of HfO₂, less this stack's.", "check_against_measurements": "This method missed its check: for six elements, differences between mean shifts were 0.32 V off, where 0.25 was allowed and predicting no change gives 0.44. That supports a large change's direction, and not its size. The other quantities are unchecked. No measured shift was compared for In. No measured shift was compared for Mo.", "limits": "There is no silicon channel, gate metal or fixed charge, and the layer was put at the interface by hand. The potentials have no explicit long-range electrostatics. PET-MAD's energies favour large dipoles more than r²SCAN's do, so it probably exaggerates differences between layers. The slab's free faces can set its gap. The melt's height is fixed by an assumed volume for each oxide, which the added thickness mostly repeats.", "note": "This is one small glass. Its step scatters from glass to glass by 0.6 to 1.2 V, depending on the layer, so only the mean of many is a prediction. A state's shares are as the DFT code divides it among the atoms, and another division would give other shares.", "zero_of_the_shifts": "The blank only adds HfO₂ to HfO₂, which should shift nothing, yet its vacuum step lies 0.26 ± 0.05 V from that of the stack with no layer, for an unknown cause. So the zero of these shifts is unsure by about that much, and those from the blank were mostly more negative than the measured ones.", "threshold_shift_of_all_cells_V": {"mean": -0.289, "standard_error": 0.073, "cells": 125, "mean_from_the_stack_with_no_layer": -0.028}, "r2SCAN": {"vacuum_step_hafnia_less_silica_eV": -1.317, "slab_gap_eV": 1.727, "highest_filled_state_shares": {"O": 0.95, "Si": 0.0, "Hf": 0.05, "Mo": 0.0, "In": 0.0}, "lowest_empty_state_shares": {"O": 0.36, "Si": 0.0, "Hf": 0.04, "Mo": 0.6, "In": 0.0}, "threshold_shift_V": -0.242, "largest_force_left_eV_per_angstrom": 0.054, "dopants": {"In": {"effective_coordination_number": 5.16, "oxygen_bond_angstrom": 2.144, "share_of_its_oxygens_on_Si": 0.33, "share_of_its_oxygens_on_Hf": 0.33}, "Mo": {"effective_coordination_number": 4.1, "oxygen_bond_angstrom": 1.792, "share_of_its_oxygens_on_Si": 0.16, "share_of_its_oxygens_on_Hf": 0.52}}, "Si_O_Si_bridges": 44, "oxygens_on_one_Si": 8, "O_O_bonds": 0}, "structure_from_the_learned_potentials": {"cell_angstrom": [10.5, 10.5, 30.0], "elements": "O O Si O O O O Si Si O O Si O O O Si O O Si Si Si O O Si O O O Si O O Si Si O O O O O Si Si O O O Si Si O O Si O O Si O O O O O O O O O Si O Si Si O O O O Si Si O O Si O Hf O Hf O Hf Hf O O Hf Hf O O O O Hf O O O O O O O Hf O Hf O Hf O Hf O O Hf O O Hf O O O Hf O Hf O O O O O Hf O O O Hf O O O O Hf Hf O Hf Hf Hf O O O Hf O O O O O Hf O Mo O O O O O Mo Mo O O O O In O O O In O O Mo O O O O Mo Mo O O", "tags": "01110100010100111001001000001100110001001010111011101010000110101111011111221112112122221122211211111212211122222222111112111212122112122221122211111111111111111111111111111", "positions_angstrom": [[2.293, 9.936, 7.011], [7.928, 0.55, 9.599], [6.477, 8.946, 13.846], [2.983, 4.72, 10.857], [10.026, 10.475, 7.216], [8.694, 7.003, 12.559], [7.614, 9.796, 5.907], [3.198, 8.731, 6.416], [0.568, 2.601, 8.484], [3.903, 1.338, 12.447], [9.346, 1.275, 5.119], [4.23, 0.758, 13.931], [1.461, 1.271, 8.492], [9.196, 4.045, 5.25], [5.592, 3.064, 11.618], [6.416, 5.94, 9.59], [6.913, 8.804, 12.285], [6.15, 9.936, 8.063], [1.002, 10.329, 7.91], [7.061, 3.672, 11.329], [3.392, 6.002, 7.292], [3.493, 7.612, 7.569], [7.432, 4.778, 12.475], [0.441, 7.893, 5.616], [5.853, 1.203, 6.101], [0.282, 7.858, 7.258], [1.754, 5.787, 7.359], [6.083, 5.442, 6.558], [7.394, 7.035, 10.228], [5.395, 0.554, 10.495], [0.398, 6.431, 8.068], [9.341, 2.633, 6.04], [7.007, 4.454, 9.901], [3.684, 2.48, 9.911], [2.081, 8.043, 5.344], [0.166, 2.857, 6.942], [4.703, 9.292, 5.934], [3.056, 3.918, 9.472], [6.062, 10.117, 6.446], [10.09, 9.16, 5.035], [4.308, 5.745, 12.884], [6.029, 2.026, 8.562], [3.837, 5.98, 11.4], [9.2, 10.286, 5.811], [0.748, 9.479, 9.264], [1.513, 3.76, 9.037], [10.409, 9.569, 10.639], [9.614, 5.577, 7.472], [10.101, 0.602, 11.069], [4.621, 1.87, 11.092], [9.717, 2.498, 9.341], [6.267, 6.156, 8.001], [6.047, 7.542, 14.531], [4.55, 5.86, 6.091], [0.753, 8.627, 11.636], [10.116, 6.56, 5.104], [7.469, 5.895, 5.785], [5.995, 3.833, 6.562], [8.076, 2.392, 7.019], [6.372, 0.572, 9.204], [9.317, 8.183, 16.92], [9.087, 5.544, 5.896], [8.961, 1.531, 10.371], [3.85, 4.76, 8.262], [8.973, 8.854, 10.585], [0.681, 6.152, 12.375], [5.034, 6.213, 10.348], [1.214, 7.14, 11.166], [6.465, 2.39, 7.044], [8.057, 2.398, 11.384], [0.581, 6.653, 9.684], [7.979, 7.93, 11.415], [4.36, 9.968, 19.167], [9.93, 3.534, 19.629], [4.646, 0.567, 22.956], [8.139, 1.829, 24.535], [10.081, 9.798, 21.203], [1.142, 6.048, 20.855], [1.255, 3.175, 17.041], [6.384, 2.98, 24.964], [6.405, 3.456, 17.47], [4.512, 0.601, 20.852], [9.885, 4.415, 23.432], [8.021, 6.082, 15.737], [4.646, 5.817, 22.95], [9.892, 0.539, 24.909], [1.135, 0.572, 22.951], [4.64, 7.077, 24.532], [1.235, 4.698, 19.352], [9.941, 7.284, 21.117], [9.894, 8.23, 24.962], [8.142, 8.545, 23.148], [4.643, 8.544, 23.143], [6.162, 9.929, 21.13], [6.441, 7.238, 20.913], [4.639, 1.829, 24.535], [6.396, 4.713, 21.295], [4.651, 6.129, 20.845], [7.739, 9.24, 14.887], [6.166, 8.763, 19.443], [2.81, 7.677, 17.458], [1.136, 1.83, 24.533], [6.639, 7.943, 17.458], [1.135, 3.296, 23.142], [1.138, 7.08, 24.528], [2.859, 9.868, 21.267], [8.329, 8.225, 19.511], [6.417, 3.722, 19.473], [6.395, 0.539, 24.906], [4.638, 3.291, 23.14], [2.888, 5.787, 24.894], [9.891, 9.667, 23.435], [8.134, 5.823, 22.951], [2.887, 4.41, 23.429], [8.136, 3.296, 23.144], [1.13, 5.82, 22.948], [1.182, 9.904, 19.279], [2.936, 4.698, 21.29], [6.466, 3.946, 14.969], [1.116, 0.876, 20.759], [2.816, 7.204, 20.924], [2.889, 8.227, 24.96], [4.654, 4.804, 19.313], [4.885, 3.452, 16.195], [9.914, 4.77, 21.285], [6.389, 5.787, 24.908], [2.339, 7.229, 14.755], [6.389, 8.229, 24.965], [2.855, 8.578, 19.398], [6.394, 9.662, 23.437], [8.146, 0.572, 22.953], [3.046, 3.421, 19.651], [8.174, 6.228, 20.912], [6.387, 4.414, 23.434], [2.82, 1.932, 20.986], [9.886, 2.981, 24.962], [2.889, 0.538, 24.902], [8.14, 7.077, 24.536], [2.888, 2.979, 24.96], [3.271, 3.229, 17.536], [10.118, 2.102, 20.939], [1.141, 8.547, 23.138], [9.885, 5.788, 24.904], [2.892, 9.663, 23.435], [4.635, 7.503, 19.313], [9.543, 5.295, 12.677], [6.699, 10.498, 18.156], [2.814, 7.223, 11.191], [1.497, 5.203, 16.51], [10.421, 0.816, 13.897], [2.756, 0.126, 14.368], [2.753, 6.427, 16.166], [1.276, 1.148, 14.833], [9.547, 4.365, 14.185], [0.854, 7.51, 19.247], [8.054, 2.302, 19.274], [5.051, 2.302, 19.887], [6.027, 5.608, 13.879], [4.268, 5.386, 15.852], [0.889, 1.074, 16.56], [8.29, 1.61, 16.385], [8.267, 3.926, 16.025], [9.718, 4.311, 11.333], [9.815, 3.603, 17.434], [7.836, 7.811, 16.168], [9.406, 10.39, 18.522], [5.357, 10.106, 13.919], [1.232, 2.311, 18.959], [1.615, 2.905, 14.929], [8.125, 0.981, 18.007], [10.07, 8.767, 19.726], [4.543, 1.885, 15.039], [8.194, 4.916, 19.387]]}, "structure_after_r2SCAN": {"cell_angstrom": [10.5, 10.5, 30.0], "elements": "O O Si O O O O Si Si O O Si O O O Si O O Si Si Si O O Si O O O Si O O Si Si O O O O O Si Si O O O Si Si O O Si O O Si O O O O O O O O O Si O Si Si O O O O Si Si O O Si O Hf O Hf O Hf Hf O O Hf Hf O O O O Hf O O O O O O O Hf O Hf O Hf O Hf O O Hf O O Hf O O O Hf O Hf O O O O O Hf O O O Hf O O O O Hf Hf O Hf Hf Hf O O O Hf O O O O O Hf O Mo O O O O O Mo Mo O O O O In O O O In O O Mo O O O O Mo Mo O O", "tags": "01110100010100111001001000001100110001001010111011101010000110101111011111221112112122221122211211111212211122222222111112111212122112122221122211111111111111111111111111111", "positions_angstrom": [[2.293, 9.936, 7.011], [7.923, 0.544, 9.611], [6.411, 9.028, 13.641], [3.022, 4.715, 10.834], [10.026, 10.475, 7.216], [8.686, 7.031, 12.526], [7.614, 9.796, 5.907], [3.198, 8.731, 6.416], [0.568, 2.601, 8.484], [3.776, 1.4, 12.342], [9.346, 1.275, 5.119], [4.107, 0.756, 13.793], [1.461, 1.271, 8.492], [9.196, 4.045, 5.25], [5.594, 3.044, 11.586], [6.45, 5.922, 9.576], [6.876, 8.821, 12.1], [6.15, 9.936, 8.063], [1.002, 10.329, 7.91], [7.061, 3.656, 11.296], [3.392, 6.002, 7.292], [3.493, 7.612, 7.569], [7.455, 4.806, 12.392], [0.441, 7.893, 5.616], [5.853, 1.203, 6.101], [0.282, 7.858, 7.258], [1.754, 5.787, 7.359], [6.083, 5.442, 6.558], [7.494, 6.983, 10.16], [5.385, 0.555, 10.487], [0.398, 6.431, 8.068], [9.341, 2.633, 6.04], [7.001, 4.416, 9.856], [3.687, 2.48, 9.839], [2.081, 8.043, 5.344], [0.166, 2.857, 6.942], [4.703, 9.292, 5.934], [3.049, 3.918, 9.449], [6.062, 10.117, 6.446], [10.09, 9.16, 5.035], [4.321, 5.728, 12.856], [6.029, 2.026, 8.562], [3.866, 5.982, 11.372], [9.2, 10.286, 5.811], [0.781, 9.484, 9.265], [1.499, 3.766, 9.046], [10.447, 9.583, 10.636], [9.614, 5.577, 7.472], [10.113, 0.608, 11.074], [4.599, 1.882, 11.035], [9.712, 2.485, 9.331], [6.267, 6.156, 8.001], [5.969, 7.641, 14.345], [4.55, 5.86, 6.091], [0.803, 8.653, 11.631], [10.116, 6.56, 5.104], [7.469, 5.895, 5.785], [5.995, 3.833, 6.562], [8.076, 2.392, 7.019], [6.37, 0.572, 9.203], [9.274, 8.061, 16.545], [9.087, 5.544, 5.896], [8.964, 1.525, 10.37], [3.85, 4.76, 8.262], [9.026, 8.848, 10.546], [0.678, 6.176, 12.337], [5.092, 6.236, 10.359], [1.237, 7.161, 11.145], [6.465, 2.39, 7.044], [8.076, 2.402, 11.389], [0.584, 6.665, 9.679], [8.005, 7.929, 11.34], [4.305, 10.085, 18.895], [9.903, 3.65, 19.372], [4.607, 0.741, 22.684], [8.099, 2.003, 24.263], [10.016, 9.947, 20.936], [1.112, 6.174, 20.589], [1.209, 3.144, 16.746], [6.345, 3.154, 24.692], [6.368, 3.501, 17.245], [4.465, 0.72, 20.581], [9.845, 4.589, 23.161], [7.73, 6.051, 15.471], [4.606, 5.991, 22.679], [9.852, 0.713, 24.638], [1.096, 0.747, 22.68], [4.601, 7.251, 24.261], [1.212, 4.8, 19.11], [9.913, 7.452, 20.902], [9.855, 8.404, 24.69], [8.102, 8.719, 22.877], [4.604, 8.718, 22.872], [6.122, 10.065, 20.861], [6.405, 7.37, 20.649], [4.6, 2.003, 24.264], [6.368, 4.862, 21.026], [4.616, 6.258, 20.566], [7.672, 9.323, 14.68], [6.139, 8.883, 19.191], [2.747, 7.669, 17.223], [1.097, 2.004, 24.262], [6.609, 8.086, 17.209], [1.096, 3.471, 22.871], [1.098, 7.254, 24.257], [2.804, 10.013, 20.992], [8.302, 8.29, 19.235], [6.385, 3.83, 19.231], [6.356, 0.713, 24.635], [4.599, 3.465, 22.869], [2.848, 5.961, 24.623], [9.852, 9.841, 23.164], [8.095, 5.997, 22.68], [2.848, 4.584, 23.158], [8.097, 3.47, 22.873], [1.091, 5.994, 22.677], [1.112, 9.992, 19.026], [2.904, 4.853, 21.021], [6.392, 3.822, 14.714], [1.079, 1.009, 20.485], [2.774, 7.344, 20.628], [2.849, 8.401, 24.689], [4.627, 4.915, 19.042], [4.846, 3.467, 15.976], [9.871, 4.934, 21.005], [6.35, 5.962, 24.636], [2.35, 7.265, 14.515], [6.349, 8.403, 24.694], [2.824, 8.688, 19.102], [6.355, 9.837, 23.166], [8.107, 0.746, 22.682], [2.998, 3.551, 19.388], [8.142, 6.365, 20.631], [6.348, 4.588, 23.163], [2.784, 2.066, 20.712], [9.847, 3.155, 24.69], [2.849, 0.712, 24.631], [8.101, 7.251, 24.265], [2.848, 3.153, 24.688], [3.199, 3.291, 17.292], [10.091, 2.244, 20.703], [1.101, 8.721, 22.867], [9.846, 5.963, 24.633], [2.852, 9.837, 23.164], [4.609, 7.625, 19.041], [9.54, 5.31, 12.598], [6.637, 10.637, 17.944], [2.837, 7.216, 11.147], [1.481, 5.177, 16.175], [10.275, 0.44, 13.929], [2.684, 0.005, 14.185], [2.725, 6.431, 15.916], [1.174, 0.959, 14.702], [9.546, 4.388, 14.111], [0.769, 7.593, 18.967], [8.039, 2.387, 19.043], [5.041, 2.417, 19.66], [6.068, 5.651, 13.818], [4.277, 5.427, 15.684], [0.936, 0.989, 16.457], [8.243, 1.669, 16.139], [8.195, 3.93, 15.809], [9.747, 4.32, 11.268], [9.797, 3.635, 17.189], [7.731, 7.838, 15.88], [9.341, 10.417, 18.242], [5.306, 10.188, 13.709], [1.18, 2.395, 18.716], [1.388, 2.744, 14.66], [8.089, 1.07, 17.774], [10.038, 8.862, 19.5], [4.365, 1.854, 14.94], [8.162, 5.028, 19.115]]}, "run_times": ["melt and quench of 2 cells with the learned potential PET-MAD, 64 runs (173 atoms): 3,303 to 6,552 s each on 4 vCPUs (AMD EPYC).", "r²SCAN relaxation, 128 runs (173 atoms): 122 to 1,024 s each on 16 vCPUs (AMD EPYC, Intel Xeon).", "HSE06 single point, 3 runs (173 atoms): 577 to 1,211 s each on 16 vCPUs (AMD EPYC, Intel Xeon)."]}